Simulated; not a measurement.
{"formula": "Li4Tl3Sn", "space_group": "I4/mmm", "property": "electric field gradients and quadrupole couplings", "method": {"name": "r²SCAN", "program": "dft", "known_error": "In our tests on 74 crystals, 83 quadrupole couplings of various elements lay typically 10% from the measured ones, and within 25% four times in five, though small ones can be far off."}, "notes": ["The gradients are for atoms at rest. Vzz is the tensor's principal value of largest size. A coupling is the size of eQVzz/h, for the isotope's tabulated quadrupole moment Q (Stone, IAEA, INDC(NDS)-0833, 2021). A site's number counts its element's sites in the structure's order.", "Spin–orbit coupling is left out, which can move the gradients at and beside Tl and Sn. In our tests it moved some heavy elements' by next to nothing, and Bi's in Bi₂Se₃ by over half."], "structure": {"cell": {"a": 4.994, "c": 13.261}, "sites": [["Li", "8g", 0, 0.5, 0.1236], ["Tl", "2a", 0, 0, 0], ["Tl", "4e", 0, 0, 0.2535], ["Sn", "2b", 0, 0, 0.5]], "relaxed_in": "r²SCAN", "starting_structure": "a calculated one from the Alexandria database"}, "values": {"sites": {"Li": {"Vzz_1e21_V_per_m2": 0.04, "asymmetry": 0.26, "Vzz_axis": "at right angles to c", "isotope": "7Li", "quadrupole_coupling_size_MHz": 0.043, "highest_NQR_line_MHz": 0.022}, "Tl1": {"Vzz_1e21_V_per_m2": -7.72, "asymmetry": 0.0}, "Tl2": {"Vzz_1e21_V_per_m2": null}, "Sn": {"Vzz_1e21_V_per_m2": 6.88, "asymmetry": 0.0}}}, "ground_state": {"method": "r²SCAN", "program": "dft", "energy_above_hull_meV_per_atom": 15, "magnetic_order": "none"}, "notes_on_the_results": {"notes": ["In 10²¹ V/m², Vzz comes out as −0.93 (asymmetry 0.00) at Tl2. That isn't given as a value, since it changes much with the k-points.", "At Tl1 and Sn, a coarser mesh of k-points may change the gradient by up to a quarter, or by 0.04 × 10²¹ V/m² where it is small.", "We haven't compared a gradient at Tl1 with measurement, so the known error doesn't cover it.", "The remaining notes are on the crystal's structure and ground state.", "Spin–orbit coupling takes the ground state's density of states at the Fermi level from 0.26 to 0.20 per eV per atom."]}, "run_times": {"this_property": ["r²SCAN single point with electric field gradients (8 atoms, 2,304 k-points): 13 s on 16 vCPUs (Intel Xeon).", "r²SCAN single point with electric field gradients (8 atoms, 1,125 k-points): 21 s on 4 vCPUs (Intel Xeon).", "Together these used 4.9 vCPU-minutes."]}}